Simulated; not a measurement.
{"fragment": "SiClI3", "formula": "SiClI3", "face": "Mo₃Si(110)", "about": "Part of a network of reactions for the thermal atomic layer deposition of Mo3Si on itself. The slab was cut from the crystal at rev-vdW-DF2's lattice (a = 4.891 Å), and is 6.7 Å thick, with its lowest 44% of atoms held and Si outermost. In rev-vdW-DF2 it had the lowest surface energy of 15 endings of 5 low-index faces that aren't polar, each in its smallest cell, at chemical potentials midway between those of the film's equilibria with its two neighbouring solids. In rev-vdW-DF2's tests of this slab with Cl, CO and an adatom, a finer k-mesh than the energies' moved an energy of adsorption by up to 0.008 eV (0.5%), a wider cell (where the site was the same) by 0.005 eV (0.3%), and more held layers by 0.05 eV (3.1%), where the percentages are of those energies' mean size.", "method": "Plane-wave PAW DFT. rev-vdW-DF2 made the structures and vibrations, from starts that learned potentials proposed, and r²SCAN+rVV10, optB88-vdW and RPBE are single points on those structures. optB88-vdW is close kin to rev-vdW-DF2, so their agreement shows little, and RPBE has no dispersion, so it binds large fragments too weakly. A star marks what is adsorbed. Each fragment is alone in its cell on a clean face, where a film that grows is crowded and rough. Energies are electronic, with no zero-point energy unless they say so. The slab is Mo48Si24, with its lowest 32 atoms held, in a cell of 1.35 nm² by 25 Å, with a dipole correction. Its k-mesh is 2×2 shifted for structures and 3×3 shifted for energies, which are extrapolated from a Gaussian smearing of 0.2 eV. Each energy had a search for lower electronic states. rev-vdW-DF2's also tested for a magnet, and the other methods have spin only where it found one. Free molecules and solids were relaxed in rev-vdW-DF2 too, in cells and meshes of their own, and each method has one cutoff for them and the slab. Atoms count as bonded within 1.22 times the sum of their covalent radii plus 0.1 Å, and hollows of different stacking aren't told apart. Wavenumbers are with the slab held still, so by the reduced mass the stretch of a bond to one of its atoms is too low, by up to about half where that atom is much the lighter.", "search": "The learned potential PET-MAD relaxed 112 starts, which were made by bringing the free molecule down onto the face, and as that could put its centre on the slab, 72 more that were docked. It then tried 96 changes to the lowest. Another learned potential relaxed 144 more starts. DFT relaxed 4 of the proposed structures.", "known_errors": ["Against 9 binding energies of H, O and small molecules on Ru, Rh and Ir, derived from measurements, the mean absolute error was 0.33 eV (29% of the mean size) in rev-vdW-DF2, 0.49 (43%) in r²SCAN+rVV10, 0.33 (29%) in optB88-vdW and 0.29 (25%) in RPBE. In rev-vdW-DF2, all of them were too strong. RPBE's error is mostly that of NH₃ and two alkanes, which it binds too weakly or not at all. In rev-vdW-DF2, 7 differences between them of over 0.2 eV (0.61 on average) were 25% off, and 100% had the right sign. So rev-vdW-DF2 missed our pass mark (0.2 eV and 25%, with differences under 50% off and 85% right in sign). Trends between faces are barely tested. No measured case had a halogen, a precursor or a large ligand, or was on Mo or a compound.", "A random 75 early fragments were searched again, about three times as hard and from another seed. In rev-vdW-DF2 that found a state over 0.1 eV lower (3% of a mean formation energy) in 6 of them, by at most 0.8 eV. The larger ones among them had had about 50 to 65 starts on PET-MAD, where later ones have 112."], "first_starts_that_became_something_else_on_PET-MAD": {"SiClI2* + I*": 9}, "adsorption_energy_eV": {"reaction": "SiClI3(g) → SiClI3*", "rev-vdW-DF2": -2.44, "r²SCAN+rVV10": -2.34, "optB88-vdW": -2.43, "RPBE": -0.83, "range": "1.61 eV, 80% of their mean size (0.10 eV without RPBE)", "signs": "agree"}, "formation_energy_eV": {"reaction": "HCl(g) + SiH4(g) + 3 HI(g) → SiClI3* + 4 H2(g)", "rev-vdW-DF2": -5.19, "r²SCAN+rVV10": -5.2, "optB88-vdW": -5.27, "RPBE": -3.23, "range": "2.04 eV, 43% of their mean size (0.08 eV without RPBE)", "signs": "agree"}, "desorption": {"about": "Whole, by detailed balance with an ideal gas, assuming that every collision sticks with no barrier, on 15 sites a nm². It may react sooner. The adsorbate's atoms vibrate harmonically on a rigid slab, with imaginary modes and those under 50 cm⁻¹ raised to that, which understates the entropy of what is loosely bound.", "°C": [200, 300, 400], "rev-vdW-DF2_zero_point_change_on_adsorbing_eV": -0.0, "free_energy_of_adsorption_at_10_Pa_eV": {"rev-vdW-DF2": [-1.07, -0.8, -0.53], "r²SCAN+rVV10": [-0.98, -0.7, -0.44], "optB88-vdW": [-1.07, -0.8, -0.53], "RPBE": [0.54, 0.81, 1.08]}, "log10_rate_constant_per_s": {"rev-vdW-DF2": [-7.8, -3.5, -0.5], "r²SCAN+rVV10": [-6.8, -2.7, 0.2], "optB88-vdW": [-7.8, -3.5, -0.5], "RPBE": [9.3, 10.7, 11.6], "range": [17.1, 14.2, 12.1], "range_without_RPBE": [1.0, 0.8, 0.7]}}, "in_rev-vdW-DF2": {"bonded": "Si to 1 Si; I to 1 Mo (×3)", "bonds_to_the_slab_Å": {"Si2–Si(s)": [2.49], "I3–Mo(s)": [2.85], "I4–Mo(s)": [2.85], "I5–Mo(s)": [2.94]}, "own_bonds_Å": {"Cl1–Si2": 2.11, "Si2–I3": 2.76, "Si2–I4": 2.76, "Si2–I5": 2.63}, "bader_charge_e": -0.58, "bader_charges_e": {"Cl1": -0.72, "Si2": 1.13, "I3": -0.33, "I4": -0.33, "I5": -0.33}, "work_function_eV": {"clean": 4.7, "with_it": 4.97}, "d_band_centre_of_the_bonded_atoms_when_clean_eV": -0.28, "largest_move_of_a_slab_atom_Å": 0.14, "wavenumbers_cm-1": "37 38 44 52 75 81 89 96 100 108 123 156 200 276 471", "poses_and_their_eV_above_it_on_the_structures_mesh": [["Si to 1 Si; I to 1 Mo (×3)", 0.0], ["Si to 1 Si; I to 1 Mo (×3)", 0.11], ["Cl to 1 Mo; Si to 1 Si; I to 1 Mo (×2)", 0.27]], "structure_Å": "Cl1 0.00 0.00 4.55; Si2 -0.35 -0.49 2.52; I3 -2.47 1.25 2.28; I4 2.00 -1.91 2.28; I5 -1.86 -2.63 2.46; Si(s) -0.14 -0.19 0.06; Mo(s) -2.53 0.72 -0.52; Mo(s) 1.52 -2.15 -0.52; Mo(s) -1.71 -2.41 -0.47"}, "doubts": ["Some of these results are doubtful; see the notes after them."], "notes_on_the_results": {"doubts": ["In DFT 1 of its 4 starts didn't stay whole, and the lowest of those became SiClI2* + I*, so this minimum may be a high and short-lived one, whose energy is no guide to how strongly the face binds it."]}, "run_times": ["a search for a fragment's poses with the learned potential PET-MAD (77 atoms): 774 s on 16 vCPUs (AMD EPYC).", "relaxations with a learned potential, and not DFT (77 atoms): 17 s on one shared H100.", "rev-vdW-DF2 relaxation of a slab, 5 runs (72 to 77 atoms): 31 to 168 s each on 16 vCPUs (AMD EPYC, Intel Xeon).", "rev-vdW-DF2 single point on a slab, with a search for lower electronic states, 3 runs (72 to 77 atoms): 15 to 391 s each on 16 vCPUs (AMD EPYC).", "r²SCAN+rVV10 single point on a slab, with a search for lower electronic states, 2 runs (72 to 77 atoms): 108 to 241 s each on 16 vCPUs (AMD EPYC).", "optB88-vdW single point on a slab, with a search for lower electronic states, 2 runs (72 to 77 atoms): 43 to 64 s each on 16 vCPUs (AMD EPYC).", "RPBE single point on a slab, with a search for lower electronic states, 2 runs (72 to 77 atoms): 35 to 51 s each on 16 vCPUs (AMD EPYC).", "rev-vdW-DF2 force constants of an adsorbate by finite differences in the DFT code (77 atoms): 622 s on 16 vCPUs (AMD EPYC)."]}